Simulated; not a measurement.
{"formula": "SrLaSe2", "space_group": "R-3m", "property": "orbital make-up of the electronic states", "method": {"name": "r²SCAN+rVV10, with Löwdin's projections of the states", "program": "our DFT code", "known_error": "In our tests on 61 crystals, our DFT code and VASP agreed within 0.05 eV on a centre and 1 point on a share nine times in ten, but another choice of orbitals often changes a share by 10 to 60% of itself, and typically moves a centre by 0.1 eV, or by 0.3 for an early metal's d and 0.7 for a metal's p."}, "notes": ["Our DFT code projects the states on free atoms' orbitals, made orthogonal by Löwdin's method, and our own script averages over energy, so counts and shares are approximate.", "A shell's centre is the mean energy of the middle 80% of its filled states, over all its element's atoms, and its marks are the means around their 10% and 90% points. Its count includes its share of the bonds, so a formally empty shell has one too.", "Energies are from the Fermi level, and states are counted down to −12 eV, or −17 for La 5d and Se 4p. A shell may have gaps between its marks, so its centre is a mean and needn't be a level. Weight in a distant band can pull a mark far out, and the centre too.", "Densities of states are of both spins, and are converged to about 5%, except beside narrow peaks and in dips. Those at the Fermi level are averaged over about 0.1 eV, so beside a steep edge they take in its tail.", "The rest of the states lies in shells that aren't named, such as most elements' outer s, or in no orbital, as between the atoms. Most metals' empty p shells aren't projected on, so their neighbours' counts and shares take in part of that weight.", "The empty d shell of Sr is projected on for the shares, and not for the counts.", "The d shells of Sr and La are wide enough to take in part of the neighbours' states, so their weight in the filled states and at the Fermi level can be too high.", "The f shell of La is empty in the free atom, so its count is mixed in from other states, and its weight in the filled states and at the Fermi level depends much on the projection.", "These states are calculated without spin–orbit coupling, which would split Se 4p."], "values": {"filled_shells": {"La 5d": {"electrons_per_atom": 2.1, "centre_eV": null, "lower_mark_eV": null, "upper_mark_eV": -0.2}, "La 4f": {"electrons_per_atom": 0.2, "centre_eV": -2.85, "lower_mark_eV": -4.6, "upper_mark_eV": -0.1}, "Se 4p": {"electrons_per_atom": 4.9, "centre_eV": -4.26, "lower_mark_eV": -5.1, "upper_mark_eV": -3.6}}, "states_at_the_fermi_level_per_eV_per_atom": 0.44, "mean_states_per_eV_per_atom_in_ranges_from_the_fermi_level": {"−1.5 to 0 eV": 0.17, "−0.3 to 0 eV": 0.38, "0 to 0.3 eV": 0.47, "0 to 1.5 eV": 1.93}, "shares_at_the_fermi_level_percent": {"La 5d": 60, "Sr 4d": 18, "La 4f": 10, "Se 4p": 7, "the rest": 5}, "states_at_the_fermi_level_per_eV_per_atom_of_its_element": {"Sr 4d": 0.32, "La 5d": 1.06, "La 4f": 0.17, "Se 4p": 0.063}}, "structure": {"cell": {"a": 4.317, "c": 21.56}, "sites": [["Sr", "3a", 0, 0, 0], ["La", "3b", 0, 0, 0.5], ["Se", "6c", 0, 0, 0.2491]], "relaxed_in": "r²SCAN+rVV10", "starting_structure": "a calculated one from the Alexandria database"}, "ground_state": {"method": "r²SCAN+rVV10", "program": "our DFT code", "energy_above_hull_meV_per_atom": 48, "magnetic_order": "none"}, "notes_on_the_results": {"notes": ["Part of La 5d lies far down, among the s bands, which pull its lower mark down to −9.9 eV, and can pull its centre too, which comes out at −3.43 eV, so neither is given as a value.", "Within 1.5 eV of the Fermi level the density of states, per eV and atom and averaged over about 0.1 eV, is highest (6.86) at +1.45 eV. Unaveraged, it is under 0.002, as in a gap or a very light band, from about −3.08 to −1.13 eV."]}, "run_times": {"this_property": ["Our DFT code, r²SCAN+rVV10 single point with density of states, 2 runs (4 atoms, 10×10×10 k-mesh, 18×18×18 k-mesh for the density of states): 18 to 27 s each on 16 vCPUs (Intel Xeon).", "Of these, the runs added for the analysis of the shells (methods run: r²SCAN+rVV10) used 7.2 vCPU-minutes.", "Of these, the runs added for the analysis of the Fermi level (methods run: r²SCAN+rVV10) used 4.8 vCPU-minutes.", "A calculation may also rest on runs that weren't added for it."]}}